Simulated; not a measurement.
{"formula": "Pd2Au5In4", "space_group": "P2/m", "property": "electric field gradients and quadrupole couplings", "method": {"name": "r²SCAN", "program": "our DFT code", "known_error": "These runs use's own PAW data, which differ from the ground state's."}, "notes": ["The gradients are for atoms at rest. Vzz is the tensor's principal value of largest size. A coupling is the size of eQVzz/h, for the isotope's tabulated quadrupole moment Q (Stone, IAEA, INDC(NDS)-0833, 2021). A site's number counts its element's sites in the structure's order.", "Spin–orbit coupling is left out, which can move the gradients at and beside Au and In. In our tests it moved some heavy elements' by next to nothing, and Bi's in Bi₂Se₃ by over half.", "At Pd, In1 and In2, a coarser mesh of k-points may change the gradient by up to a quarter, or by 0.04 × 10²¹ V/m² where it is small."], "caution": "Some of these results are doubtful; see the notes after them.", "structure": {"cell": {"a": 7.328, "b": 3.061, "c": 9.198, "beta": 92.61}, "sites": [["Pd", "2m", 0.4199, 0, 0.3563], ["Au", "1a", 0, 0, 0], ["Au", "2m", 0.0351, 0, 0.3281], ["Au", "2m", 0.3206, 0, 0.8554], ["In", "2n", 0.2618, 0.5, 0.5722], ["In", "2n", 0.3056, 0.5, 0.1246]], "relaxed_in": "r²SCAN", "starting_structure": "a calculated one from the Alexandria database"}, "values": {"sites": {"Pd": {"Vzz_1e21_V_per_m2": 2.31, "asymmetry": 0.48, "isotope": "105Pd", "quadrupole_coupling_size_MHz": 36.9, "highest_NQR_line_MHz": 10.6}, "Au1": {"Vzz_1e21_V_per_m2": -15.7, "asymmetry": 0.33, "Vzz_axis": "towards a neighbouring Au", "isotope": "197Au", "quadrupole_coupling_size_MHz": 207, "highest_NQR_line_MHz": 105}, "Au2": {"Vzz_1e21_V_per_m2": -10.8, "asymmetry": 0.01, "Vzz_axis": "along a (towards a neighbouring Pd)", "isotope": "197Au", "quadrupole_coupling_size_MHz": 143, "highest_NQR_line_MHz": 71.7}, "Au3": {"Vzz_1e21_V_per_m2": -16.8, "asymmetry": 0.01, "Vzz_axis": "along its bonds to Au and Pd", "isotope": "197Au", "quadrupole_coupling_size_MHz": 222, "highest_NQR_line_MHz": 111}, "In1": {"Vzz_1e21_V_per_m2": -7.85, "asymmetry": 0.92, "isotope": "115In", "quadrupole_coupling_size_MHz": 147, "highest_NQR_line_MHz": 22.6}, "In2": {"Vzz_1e21_V_per_m2": 12.1, "asymmetry": 0.95, "isotope": "115In", "quadrupole_coupling_size_MHz": 225, "highest_NQR_line_MHz": 34.6}}}, "ground_state": {"method": "r²SCAN", "program": "our DFT code", "energy_above_hull_meV_per_atom": 59, "magnetic_order": "none"}, "notes_on_the_results": {"notes": ["By Löwdin's projections in our DFT code, Au1's d orbitals hold 9.71 electrons, and dxy + dx²−y² − (dxz + dyz)/2 − dz² is +0.02, with z along the axis of Vzz; Au2's d orbitals hold 9.71 electrons, and dxy + dx²−y² − (dxz + dyz)/2 − dz² is +0.03, with z along the axis of Vzz; Au3's d orbitals hold 9.70 electrons, and dxy + dx²−y² − (dxz + dyz)/2 − dz² is +0.03, with z along the axis of Vzz. These counts move charge from anions to cations, so they compare only between sites with like neighbours, and to about 0.03 electron. A positive imbalance makes Vzz more positive, but uneven p orbitals, which aren't counted, often outweigh it.", "The gradient at Pd is what is left of large parts that cancel. In our repeats of gradients over 0.3 × 10²¹ V/m² that passed our other checks, our DFT code's and VASP's sizes differed by over a quarter at 3 of 36 sites of Pd.", "The gradient at Au1, Au2 and Au3 is less sure than the known error says. Those of linear gold(I) were 11 to 38% too small, and those of square-planar gold(III) up to 1.9 mm/s off, most of all where the measured one is near zero.", "Where the asymmetry is near 1, Vzz's sign and axis say little."]}, "run_times": {"this_property": ["Our DFT code, r²SCAN single point with electric field gradients (11 atoms, 900 k-points): 41 s on 16 vCPUs (Intel Xeon).", "Our DFT code, r²SCAN single point with electric field gradients on a coarser k-mesh as a check (11 atoms, 440 k-points): 76 s on 4 vCPUs (Intel Xeon).", "Our DFT code, r²SCAN single point (11 atoms, 440 k-points): 15 s on 16 vCPUs (AMD EPYC).", "Together these used 20 vCPU-minutes."]}}